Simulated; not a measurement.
{"subject": "A step of wet etching: the Ti–O bond of Ti(OH)₃–OTi(OH)₃, attacked in water by HBr, with 3 further water molecules", "context": "The cluster is a free molecule that stands for one site of TiO₂, with no lattice to hold it. A metal starts with at most four neighbours here, fewer than it has in many solids, and so may react far more easily than its film. Its levels include its uptake of water, which is taken to be fast, so they aren't like for like with a nonmetal's. It can take up only the case's own few waters, which it shares with any second metal, so it may still have too few. The etchant is met in hydrobromic acid. Clusters and etchants are crossed systematically, so this needn't be a workable etch, and one step's rate isn't a film's etch rate.", "cluster_smiles": "[OH][Ti]([OH])([OH])[O:2][Ti:1]([OH])([OH])[OH]", "etchant_smiles": "[BrH:3]", "numbered_atoms": "1 is the centre, 2 leaves it, and 3 or an atom like it attacks. Protons on N, O, S and halogens are free to move, so the names are of the starting forms.", "total_charge": 0, "method": {"search": "A learned potential (OrbMol-v2), with a correction for the solvent that we fitted to DFT, searched at random for the complexes, intermediates and saddles, with protons passing directly or by way of the other molecules. It kept only paths on which the named etchant breaks the named bond, though a water may bind the centre too, and which leave the cluster's other bonds whole. So an attack by another of the molecules, on another bond or on a capping group may be faster. It also left out structures with a further bridge to a metal, which can be much lower. Most of that search ran on a quicker network that we taught to copy the potential, which then refined the lowest. A second search tried more of the waters on each metal, and other ways of sharing them and their protons, at the minima and saddles of the likelier paths, and a third did so again at those that then seemed to decide the barrier. DFT converged those that seemed clearly lower, and ωB97M-V chose among them. B3LYP-D4 binds each of a metal's ligands about 10 kJ/mol more weakly than ωB97M-V. That, and its liking for H₃O⁺, were then allowed for in choosing those forms, the paths and the side wells. All structures are closed shells, so no path by way of radicals, or of the solid's own electrons and holes, was searched.", "structures_and_vibrations": "B3LYP-D4 in PySCF, in a C-PCM continuum of water with SMD's radii (but at least 2 Å for metals), then converged the lowest candidates, followed each saddle downhill to both its ends by relaxations in short steps, and gave the vibrations, by differences of its forces. Its basis is def2-SVP on H to F, and def2-TZVP on heavier atoms without the main groups' f functions, with diffuse functions on N, chalcogens and halogens. Every structure, vibration and energy here is from DFT or beyond. ", "energies": "Final energies are single points by PySCF, in the def2-TZVPD basis with density fitting, in SMD's continuum of water at 25 °C, with SMD18's radii for Br and I and at least 2 Å for each metal. Elements past Kr have def2's scalar-relativistic core potentials, and there is no other relativity, no spin–orbit coupling and no counterpoise correction. The second continuum is C-PCM, with 1.2 times the van der Waals radii (1.32 Å for H, and at least 2.4 Å for metals) and no surface tensions. The values in a vacuum are on the same structures. There most ions with two or more negative charges don't bind their last electrons, which only the basis holds in. CCSD(T) is a composite estimate of its basis limit in a vacuum, with ωB97M-V's solvation energy added: Hartree–Fock in quadruple zeta, MP2's correlation extrapolated from triple and quadruple zeta (both by PySCF), and Psi4's DLPNO-CCSD(T) less its local MP2 in triple zeta, with its normal cut-offs, but for a tight one on pairs and looser ones on triples. The bases are jun-cc-pV(n+d)Z for H, B to F and Al to Cl, cc-pwCVnZ for the d block, and aug-cc-pwCVnZ less its highest diffuse shell for the heavier p block, with core potentials from Cu on. The d block's outer cores and the heavier p block's d shells are correlated, and other cores are frozen. On 14 small reactions of ours, the local approximation was 0.014 eV (0.6% of their mean size) from canonical CCSD(T) on average, and at most 0.04 eV (3%), and bound every complex a little too weakly.", "charges_and_bond_orders": "Charges, Wiberg's bond orders (both in intrinsic atomic orbitals) and frontier levels are ωB97M-V's in SMD. Atoms are numbered by their lines in that point's own structure, and angles are in degrees.", "free_energies": "A free energy adds to each method's energy the zero-point and thermal terms of a rigid rotor and harmonic oscillator, with Grimme's free-rotor entropy for soft modes, at 1 mol/L. Each state is the lowest arrangement that was found for it, with no symmetry number or entropy of conformers, so values are for one bond. Changes of conformer and of hydrogen bonds, the moves of protons away from an intermediate's centre or within the reactants' and products' complexes, and a metal's uptake of water are all taken to be fast.", "barriers_and_rates": "The barrier is the largest rise in free energy along the path, from the separate reactants, their complex, or any intermediate that is reached before that rise's top. B3LYP-D4, with estimated thermal terms, judges which minima off the path are so reached. But where such a minimum seemed deep enough to raise the barrier, and its way in lay within about 30 kJ/mol of that top, ωB97M-V at 25 °C settles it for all methods. Every method's barrier is along the path that is lowest by ωB97M-V, which needn't be its own lowest. Rates are Eyring's, with no tunnelling or recrossing. The continuum is that of pure water at 25 °C at every temperature, which is a rough stand-in for a hot or concentrated bath, and its own entropy is counted in the energy. Bringing molecules together costs a gas's entropy here, so a barrier from the separate reactants probably grows too fast with temperature, by roughly 15 kJ/mol in 100 K, and these rates give no reliable activation energy."}, "known_errors": "These calculations missed their check against measurements, in every method. On 31 measured rates of molecules in water, ωB97M-V's barriers are 13 kJ/mol (17%) off on average, which is over a hundredfold in rate. It orders 49 of 53 clearly different pairs of molecules' rates rightly, but its differences are about as far off as the measured ones are large. Against 19 etch rates of Si, Ge and their compounds, each taken as one site's barrier, it's 27 kJ/mol (30%) off, and orders only 16 of 21 clear pairs rightly, so it doesn't predict selectivities. Its 22 activation energies are 30 kJ/mol (51%) too low on average. No molecule tested an oxidation, fluoride's attack on Si, or any bond of Si or Ge but Si–O, and nothing tested HfO₂, ZrO₂, a low-k film or any III–V compound but AlN. For metals, ωB97M-V's barriers are 15 kJ/mol (29%) too low on average for eight exchanges on dissolved Al and Ga. Against nine etch rates of metals' oxides they are 44 (54%) too low, and order only 8 of 14 clear pairs rightly. In our own tests, three new searches in place of the one, with an earlier and less thorough way of following them up, moved 102 barriers by 4 kJ/mol (6%) on average, 13 of them by over 10, and by at most 26. Converging and vibrating the structures again in a triple-zeta basis on every atom moved 21 smaller cases' barriers by 1.2 kJ/mol (1.4%) on average, and by at most 4. The forces leave out the grid's response. Adding it, on a finer grid, moved 34 structures' free energies by 0.3 kJ/mol on average (0.4% of a typical barrier), and by at most 3.", "separate_reactants": {"about": "The zero of every level is the cluster alone at 1 mol/L, and the etchant together with its waters at 1 mol/L, each in the continuum. That leaves out the coming together of Br⁻ and H₃O⁺ from a dilute bath, whose free energy is +25 kJ/mol by ωB97M-V at 1 mol/L, from three waters round each. Its metal has taken up no more water there, so the other levels include any that it then binds.", "cluster": {"centre": "Ti6", "centre's_charge": 1.53, "centre's_neighbours": [{"atoms": "Ti6–O5", "group": "O(Ti), which leaves", "length_ang": 1.803, "bond_order": 0.99, "charge": -0.75, "hydrogen_bonds_accepted": 0}, {"atoms": "Ti6–O7", "group": "OH", "length_ang": 1.813, "bond_order": 0.99, "charge": -0.79, "hydrogen_bonds_accepted": 0, "angle_from_the_leaving_atom": 113}, {"atoms": "Ti6–O8", "group": "OH", "length_ang": 1.843, "bond_order": 0.87, "charge": -0.8, "hydrogen_bonds_accepted": 1, "angle_from_the_leaving_atom": 102}, {"atoms": "Ti6–O9", "group": "OH", "length_ang": 1.822, "bond_order": 0.96, "charge": -0.8, "hydrogen_bonds_accepted": 0, "angle_from_the_leaving_atom": 112}], "highest_filled_eV": -11.124, "lowest_empty_eV": 0.459}, "etchant_with_its_waters": {"molecules": "Br⁻ + H₃O⁺ + 2 H₂O", "highest_filled_eV": -9.061}}, "mechanism": "binding first: the metal takes a new group, beside its waters or in place of one, and the bond breaks afterwards", "lowest_path_found": [{"point": "the reactants' complex", "molecules": "Ti₂H₁₁O₉⁺ + Br⁻ + H₂O", "free_energy_at_25_C_kJ_per_mol": {"ωB97M-V": -36.5, "PBE0-D3(BJ)": -24.9, "r²SCAN-D4": -31.4, "LC-ωPBE-D3(BJ)": -30.5, "ωB97M-V in C-PCM": -47.8}, "energy_without_thermal_terms_by_ωB97M-V_kJ_per_mol": -111.1, "centre": "Ti6", "centre's_charge": 1.52, "centre's_neighbours": [{"atoms": "Ti6–O5", "group": "O(Ti), which leaves", "length_ang": 1.784, "bond_order": 1.03, "charge": -0.71, "hydrogen_bonds_accepted": 0}, {"atoms": "Ti6–O7", "group": "OH", "length_ang": 1.806, "bond_order": 1.01, "charge": -0.79, "hydrogen_bonds_accepted": 0, "angle_from_the_leaving_atom": 112}, {"atoms": "Ti6–O9", "group": "OH", "length_ang": 1.83, "bond_order": 0.95, "charge": -0.81, "hydrogen_bonds_accepted": 0, "angle_from_the_leaving_atom": 112}, {"atoms": "Ti6–O11", "group": "OH", "length_ang": 1.86, "bond_order": 0.82, "charge": -0.81, "hydrogen_bonds_accepted": 1, "angle_from_the_leaving_atom": 105}]}, {"point": "saddle 1", "what": "Between the two ends of its descents, Ti6–Br10 forms.", "unstable_mode_per_cm": "57i", "that_mode_mostly_changes": ["Ti6–Br10"], "free_energy_at_25_C_kJ_per_mol": {"ωB97M-V": 3.0, "PBE0-D3(BJ)": 20.7, "r²SCAN-D4": 12.0, "LC-ωPBE-D3(BJ)": 9.2, "ωB97M-V in C-PCM": -2.1}, "energy_without_thermal_terms_by_ωB97M-V_kJ_per_mol": -68.6, "centre": "Ti6", "centre's_charge": 1.52, "centre's_neighbours": [{"atoms": "Ti6–O5", "group": "OH(Ti), which leaves", "length_ang": 1.894, "bond_order": 0.7, "charge": -0.78, "hydrogen_bonds_accepted": 0}, {"atoms": "Ti6–O7", "group": "OH", "length_ang": 1.826, "bond_order": 0.96, "charge": -0.77, "hydrogen_bonds_accepted": 1, "angle_from_the_leaving_atom": 108}, {"atoms": "Ti6–O8", "group": "OH", "length_ang": 1.802, "bond_order": 1.06, "charge": -0.74, "hydrogen_bonds_accepted": 0, "angle_from_the_leaving_atom": 113}, {"atoms": "Ti6–O9", "group": "OH", "length_ang": 1.822, "bond_order": 0.97, "charge": -0.74, "hydrogen_bonds_accepted": 1, "angle_from_the_leaving_atom": 104}, {"atoms": "Ti6–Br10", "group": "Br", "length_ang": 3.245, "bond_order": 0.15, "charge": -0.76, "hydrogen_bonds_accepted": 1, "angle_from_the_leaving_atom": 81}]}, {"point": "intermediate 1", "what": "an intermediate with the bond whole, and a new group other than water on the metal", "molecules": "Ti₂H₁₁O₉Br + H₂O", "free_energy_at_25_C_kJ_per_mol": {"ωB97M-V": -5.1, "PBE0-D3(BJ)": 17.3, "r²SCAN-D4": 13.1, "LC-ωPBE-D3(BJ)": -8.1, "ωB97M-V in C-PCM": -7.0}, "energy_without_thermal_terms_by_ωB97M-V_kJ_per_mol": -91.8, "centre": "Ti6", "centre's_charge": 1.33, "centre's_neighbours": [{"atoms": "Ti6–O5", "group": "OH(Ti), which leaves", "length_ang": 2.019, "bond_order": 0.49, "charge": -0.78, "hydrogen_bonds_accepted": 0}, {"atoms": "Ti6–O7", "group": "O", "length_ang": 1.642, "bond_order": 1.93, "charge": -0.68, "hydrogen_bonds_accepted": 0, "angle_from_the_leaving_atom": 102}, {"atoms": "Ti6–O8", "group": "OH", "length_ang": 1.925, "bond_order": 0.65, "charge": -0.83, "hydrogen_bonds_accepted": 2, "angle_from_the_leaving_atom": 89}, {"atoms": "Ti6–Br10", "group": "Br", "length_ang": 2.604, "bond_order": 0.57, "charge": -0.61, "hydrogen_bonds_accepted": 0, "angle_from_the_leaving_atom": 156}, {"atoms": "Ti6–O11", "group": "OH₂", "length_ang": 2.112, "bond_order": 0.34, "charge": -0.73, "hydrogen_bonds_accepted": 0, "angle_from_the_leaving_atom": 81}], "imaginary_modes_counted_as_real_per_cm": ["19i"]}, {"point": "held point 1", "what": "No lower saddle was found for this part, in which Ti6–O5 breaks. In its place this is the structure relaxed with O5–Ti6 held apart, from which DFT falls to the bonded side when it's let go.", "force_left_on_that_bond_eV_per_ang": 0.07, "free_energy_at_25_C_kJ_per_mol": {"ωB97M-V": 16.3, "PBE0-D3(BJ)": 26.8, "r²SCAN-D4": 23.5, "LC-ωPBE-D3(BJ)": 13.7, "ωB97M-V in C-PCM": 13.2}, "energy_without_thermal_terms_by_ωB97M-V_kJ_per_mol": -62.9, "centre": "Ti6", "centre's_charge": 1.31, "centre's_neighbours": [{"atoms": "Ti6–O5", "group": "OH(Ti), which leaves", "length_ang": 3.638, "bond_order": 0, "charge": -0.79, "hydrogen_bonds_accepted": 1}, {"atoms": "Ti6–O7", "group": "OH₂", "length_ang": 2.092, "bond_order": 0.38, "charge": -0.71, "hydrogen_bonds_accepted": 0, "angle_from_the_leaving_atom": 82}, {"atoms": "Ti6–O8", "group": "O", "length_ang": 1.635, "bond_order": 1.97, "charge": -0.65, "hydrogen_bonds_accepted": 0, "angle_from_the_leaving_atom": 173}, {"atoms": "Ti6–Br10", "group": "Br", "length_ang": 2.608, "bond_order": 0.55, "charge": -0.59, "hydrogen_bonds_accepted": 1, "angle_from_the_leaving_atom": 64}, {"atoms": "Ti6–O12", "group": "OH₂", "length_ang": 2.098, "bond_order": 0.37, "charge": -0.72, "hydrogen_bonds_accepted": 0, "angle_from_the_leaving_atom": 79}, {"atoms": "Ti6–O13", "group": "OH", "length_ang": 1.882, "bond_order": 0.78, "charge": -0.8, "hydrogen_bonds_accepted": 1, "angle_from_the_leaving_atom": 75}]}, {"point": "the products' complex", "molecules": "TiH₇O₅Br + TiH₆O₅", "free_energy_at_25_C_kJ_per_mol": {"ωB97M-V": 6.4, "PBE0-D3(BJ)": 27.4, "r²SCAN-D4": 17.5, "LC-ωPBE-D3(BJ)": 10.3, "ωB97M-V in C-PCM": -2.0}, "energy_without_thermal_terms_by_ωB97M-V_kJ_per_mol": -68.6, "centre": "Ti6", "centre's_charge": 1.31, "centre's_neighbours": [{"atoms": "Ti6–O5", "group": "OH(Ti), which leaves", "length_ang": 4.213, "bond_order": 0, "charge": -0.8, "hydrogen_bonds_accepted": 1}, {"atoms": "Ti6–O7", "group": "OH₂", "length_ang": 2.199, "bond_order": 0.28, "charge": -0.74, "hydrogen_bonds_accepted": 0}, {"atoms": "Ti6–O8", "group": "OH", "length_ang": 1.862, "bond_order": 0.91, "charge": -0.82, "hydrogen_bonds_accepted": 0}, {"atoms": "Ti6–O9", "group": "O", "length_ang": 1.659, "bond_order": 1.81, "charge": -0.67, "hydrogen_bonds_accepted": 1}, {"atoms": "Ti6–Br10", "group": "Br", "length_ang": 2.599, "bond_order": 0.59, "charge": -0.6, "hydrogen_bonds_accepted": 0}, {"atoms": "Ti6–O11", "group": "OH₂", "length_ang": 2.114, "bond_order": 0.35, "charge": -0.7, "hydrogen_bonds_accepted": 0}, {"atoms": "Ti6–O13", "group": "OH₂", "length_ang": 2.515, "bond_order": 0.13, "charge": -0.76, "hydrogen_bonds_accepted": 0}]}], "barrier": {"at_25_C_kJ_per_mol": {"ωB97M-V": 52.7, "PBE0-D3(BJ)": 52.3, "r²SCAN-D4": 54.9, "LC-ωPBE-D3(BJ)": 44.2, "ωB97M-V in C-PCM": 61.0}, "range_over_the_methods_kJ_per_mol": 16.8, "that_range_as_percent_of_ωB97M-V's_barrier": 32, "by_ωB97M-V_it_runs": "from the reactants' complex to held point 1", "its_parts_by_ωB97M-V_kJ_per_mol": {"energy_in_a_vacuum": 17.6, "the_continuum": 30.5, "zero_point_energy": 1.1, "thermal_enthalpy": -3.1, "minus_T_times_entropy": 6.6}, "the_same_rise_by_the_structures'_B3LYP-D4_kJ_per_mol": 46.0}, "rates": [{"celsius": 25, "barrier_by_ωB97M-V_kJ_per_mol": 52.7, "log10_of_the_rate_per_second_with_1_mol_per_L_of_etchant_with_its_parts_together": {"ωB97M-V": 3.6, "PBE0-D3(BJ)": 3.6, "r²SCAN-D4": 3.2, "LC-ωPBE-D3(BJ)": 5.1, "ωB97M-V in C-PCM": 2.1}}, {"celsius": 80, "barrier_by_ωB97M-V_kJ_per_mol": 53.8, "log10_of_the_rate_per_second_with_1_mol_per_L_of_etchant_with_its_parts_together": {"ωB97M-V": 4.9, "PBE0-D3(BJ)": 5.1, "r²SCAN-D4": 4.6, "LC-ωPBE-D3(BJ)": 6.2, "ωB97M-V in C-PCM": 3.7}}], "other_minima": [{"point": "intermediate 2", "what": "an intermediate with the bond whole, and a new group other than water on the metal", "molecules": "Ti₂H₁₁O₉Br + H₂O", "free_energy_at_25_C_kJ_per_mol": {"ωB97M-V": -19.9, "PBE0-D3(BJ)": -0.8, "r²SCAN-D4": -12.6, "LC-ωPBE-D3(BJ)": -10.3, "ωB97M-V in C-PCM": -33.8}, "energy_without_thermal_terms_by_ωB97M-V_kJ_per_mol": -100.0, "centre": "Ti6", "centre's_charge": 1.4, "centre's_neighbours": [{"atoms": "Ti6–O5", "group": "O(Ti), which leaves", "length_ang": 1.802, "bond_order": 1.03, "charge": -0.7, "hydrogen_bonds_accepted": 0}, {"atoms": "Ti6–O1", "group": "OH₂", "length_ang": 2.215, "bond_order": 0.28, "charge": -0.73, "hydrogen_bonds_accepted": 0, "angle_from_the_leaving_atom": 85}, {"atoms": "Ti6–O7", "group": "OH₂", "length_ang": 2.207, "bond_order": 0.28, "charge": -0.72, "hydrogen_bonds_accepted": 0, "angle_from_the_leaving_atom": 86}, {"atoms": "Ti6–O8", "group": "OH", "length_ang": 1.822, "bond_order": 1.02, "charge": -0.75, "hydrogen_bonds_accepted": 0, "angle_from_the_leaving_atom": 102}, {"atoms": "Ti6–O9", "group": "OH", "length_ang": 1.869, "bond_order": 0.85, "charge": -0.78, "hydrogen_bonds_accepted": 1, "angle_from_the_leaving_atom": 97}, {"atoms": "Ti6–Br10", "group": "Br", "length_ang": 2.695, "bond_order": 0.47, "charge": -0.65, "hydrogen_bonds_accepted": 0, "angle_from_the_leaving_atom": 163}]}], "ways_into_side_wells": [{"from": "the reactants' complex", "to": "intermediate 2", "point": "saddle 2", "what": "Between the two ends of its descents, Ti6–Br10 forms.", "unstable_mode_per_cm": "34i", "that_mode_mostly_changes": ["Ti6–Br10"], "free_energy_at_25_C_kJ_per_mol": {"ωB97M-V": 8.0, "PBE0-D3(BJ)": 12.4, "r²SCAN-D4": 10.3, "LC-ωPBE-D3(BJ)": 11.8, "ωB97M-V in C-PCM": -2.5}, "energy_without_thermal_terms_by_ωB97M-V_kJ_per_mol": -64.2, "centre": "Ti6", "centre's_charge": 1.5, "centre's_neighbours": [{"atoms": "Ti6–O5", "group": "O(Ti), which leaves", "length_ang": 1.785, "bond_order": 1.05, "charge": -0.7, "hydrogen_bonds_accepted": 0}, {"atoms": "Ti6–O7", "group": "OH", "length_ang": 1.826, "bond_order": 0.99, "charge": -0.77, "hydrogen_bonds_accepted": 0, "angle_from_the_leaving_atom": 109}, {"atoms": "Ti6–O8", "group": "OH₂", "length_ang": 2.133, "bond_order": 0.34, "charge": -0.73, "hydrogen_bonds_accepted": 0, "angle_from_the_leaving_atom": 98}, {"atoms": "Ti6–O9", "group": "OH", "length_ang": 1.824, "bond_order": 1.0, "charge": -0.77, "hydrogen_bonds_accepted": 0, "angle_from_the_leaving_atom": 109}, {"atoms": "Ti6–Br10", "group": "Br", "length_ang": 3.685, "bond_order": 0.07, "charge": -0.81, "hydrogen_bonds_accepted": 2, "angle_from_the_leaving_atom": 150}, {"atoms": "Ti6–O11", "group": "OH₂", "length_ang": 2.109, "bond_order": 0.36, "charge": -0.73, "hydrogen_bonds_accepted": 0, "angle_from_the_leaving_atom": 98}]}], "net_reaction": {"about": "That bond's reaction with the neutral reagent, between separate molecules in the continuum with no explicit water, each at 1 mol/L but for water, which is pure. Against eight measured equilibria, ωB97M-V's net reactions are 28 kJ/mol (109%) too favourable for the four in which HF replaces a borate's OH, and 6 (47%) off on average for the rest.", "smiles": "Br + [OH][Ti]([OH])([OH])[O][Ti]([OH])([OH])[OH] >> [OH][Ti]([OH])([OH])[Br] + [OH][Ti]([OH])([OH])[OH]", "free_energy_at_25_C_kJ_per_mol": {"ωB97M-V": -25.1, "PBE0-D3(BJ)": -27.1, "r²SCAN-D4": -24.5, "LC-ωPBE-D3(BJ)": -22.6, "CCSD(T)": -18.9, "ωB97M-V in C-PCM": -20.4}, "energy_without_thermal_terms_by_ωB97M-V_kJ_per_mol": -16.0}, "other_saddles_or_held_points": {"about": "These are the structures' own B3LYP-D4 energies, with no thermal terms, above the reactants' complex. None is on the paths above.", "list": [{"between": ["intermediate 2", "intermediate 1"], "is_a_saddle": true, "energy_kJ_per_mol": 57.8, "changing_bonds_ang": ["O–H 1.31", "O–H 1.13"]}]}, "starts_in_the_search": 9915, "doubts": ["Some of these results are doubtful; see the notes after them."], "series": ["M(OH)₃–OM(OH)₃, in which what changes is the element M", "Ti(OH)₃–OTi(OH)₃ with each etchant"], "structures_ang": {"the separate cluster": ["O -1.790 0.089 1.139", "Ti -1.067 1.429 0.166", "O -0.587 2.858 1.194", "O -2.197 2.038 -1.131", "O 0.405 0.627 -0.563", "Ti 1.207 -0.985 -0.468", "O 2.856 -0.917 0.282", "O 0.030 -1.947 0.574", "O 1.415 -1.752 -2.107", "H -1.312 -0.775 1.121", "H -0.229 2.789 2.094", "H -2.827 1.477 -1.610", "H 3.134 -0.312 0.989", "H 0.258 -2.747 1.076", "H 0.703 -1.872 -2.757"], "the reactants' complex": ["O -2.172 -0.176 -2.244", "Ti -1.295 0.187 -0.692", "O -0.739 0.189 1.399", "O -1.604 1.957 -0.528", "O 0.474 0.169 -1.206", "Ti 2.172 0.653 -0.949", "O 2.294 2.246 -0.105", "O -3.178 -0.351 0.326", "O 3.087 0.825 -2.524", "Br 0.022 3.315 1.996", "O 2.917 -0.697 0.091", "O -1.022 -1.960 -0.353", "O 0.953 -1.899 1.471", "H -2.338 -1.054 -2.622", "H -0.417 1.062 1.729", "H -1.198 2.548 0.149", "H 1.640 2.599 0.549", "H -3.986 -0.010 -0.091", "H 2.978 0.220 -3.276", "H -3.220 -0.087 1.260", "H 3.799 -0.618 0.489", "H -0.065 -0.496 1.639", "H -0.293 -2.163 0.288", "H -1.812 -2.413 -0.016", "H 1.227 -2.498 2.181", "H 1.777 -1.549 1.041"], "saddle 1": ["O -1.679 0.805 2.562", "Ti -1.051 1.239 0.893", "O -2.241 2.563 0.447", "O 0.400 2.271 1.326", "O 0.222 -0.516 1.016", "Ti 1.145 -1.613 -0.222", "O 0.293 -1.508 -1.833", "O 1.686 -3.179 0.489", "O 2.689 -0.708 -0.561", "Br -1.565 -3.377 0.060", "O -2.445 -0.250 0.112", "O -0.440 1.182 -1.167", "O 2.107 1.809 -1.566", "H -2.401 0.170 2.692", "H -2.200 2.999 -0.420", "H 1.259 1.855 1.501", "H -0.444 -2.129 -1.981", "H 1.058 -3.922 0.547", "H 3.518 -0.864 -0.077", "H -2.830 -0.065 -0.760", "H -2.177 -1.204 0.100", "H 0.182 -0.844 1.930", "H 0.498 1.507 -1.318", "H -0.470 0.308 -1.607", "H 2.424 2.504 -0.969", "H 2.461 0.969 -1.195"], "intermediate 1": ["O -2.161 -1.114 0.138", "Ti -0.085 -1.544 0.514", "O -0.122 -3.115 0.044", "O 1.694 -1.294 1.200", "O 0.348 -0.529 -1.171", "Ti 1.269 1.230 -1.535", "O 1.414 1.209 -3.170", "O -0.328 2.146 -0.975", "O -2.651 0.913 -1.440", "Br 2.694 3.328 -0.942", "O 2.839 0.216 -0.552", "O -0.426 0.775 1.419", "O -0.853 -1.916 2.515", "H -2.391 -0.337 -0.466", "H -1.815 1.440 -1.310", "H 0.355 1.058 1.918", "H 2.486 -0.400 0.181", "H -0.396 3.109 -1.053", "H -3.368 1.482 -1.120", "H -0.811 -1.163 3.128", "H -2.681 -1.871 -0.173", "H 3.553 0.750 -0.168", "H -0.480 1.400 0.656", "H 2.221 -2.091 1.363", "H 0.155 -1.016 -1.988", "H -0.460 -2.669 2.987"], "held point 1": ["O 0.420 -1.988 1.456", "Ti 1.755 -1.288 0.306", "O 1.367 0.565 1.431", "O 3.467 -1.075 0.929", "O 1.132 -0.263 -1.107", "Ti -2.240 0.611 -0.058", "O -2.015 -1.133 1.075", "O -3.820 0.919 0.232", "O 0.785 2.385 -1.527", "Br -2.053 -0.931 -2.153", "O 2.056 -2.870 -0.564", "O -1.804 2.189 -1.370", "O -1.095 1.452 1.177", "H -1.070 -1.465 1.232", "H 1.574 0.522 2.377", "H 3.806 -0.220 1.239", "H -2.552 -1.908 0.846", "H 1.009 1.431 -1.373", "H 1.142 2.598 -2.403", "H 1.407 -3.382 -1.070", "H 0.418 -0.636 -1.661", "H -2.221 2.195 -2.247", "H -0.809 2.334 -1.507", "H 0.432 0.926 1.364", "H 0.344 -2.955 1.467", "H -1.433 1.989 1.909"], "the products' complex": ["O 4.179 -0.326 -0.047", "Ti 2.481 -0.176 0.629", "O 2.933 -0.332 2.384", "O 1.881 0.080 -1.467", "O 1.364 -1.682 0.532", "Ti -1.885 0.443 -1.104", "O -1.145 -1.452 -0.271", "O -3.092 1.852 -1.275", "O -0.565 0.911 -1.993", "Br -3.050 -1.173 -2.772", "O -1.041 1.143 0.704", "O 1.577 1.472 0.749", "O -3.615 -0.224 0.595", "H 4.415 -0.071 -0.953", "H 2.354 -0.342 3.161", "H 2.025 -0.696 -2.031", "H -1.314 -2.228 -0.827", "H 1.741 1.989 1.554", "H -2.861 2.608 -1.836", "H -1.292 0.693 1.526", "H 1.364 -2.274 1.301", "H -0.044 1.267 0.723", "H 0.953 0.399 -1.669", "H -3.906 0.516 1.150", "H -0.187 -1.513 0.021", "H -3.271 -0.884 1.217"], "intermediate 2": ["O 2.530 0.597 -0.516", "Ti -1.109 -1.616 0.136", "O -2.644 -0.362 -0.932", "O -1.879 -2.990 -0.826", "O 0.024 -0.470 -0.750", "Ti 0.482 1.246 -1.054", "O 0.352 1.499 1.135", "O 0.938 1.219 -2.817", "O -1.253 1.932 -1.145", "Br 1.585 3.694 -0.823", "O 1.936 -0.591 1.834", "O -1.981 -1.099 1.683", "O 0.240 -2.557 1.009", "H 2.529 0.112 0.349", "H -3.537 -0.294 -0.562", "H -1.541 -3.894 -0.730", "H 3.178 1.314 -0.426", "H 0.693 2.351 1.453", "H -1.488 2.592 -1.816", "H 0.038 -3.258 1.649", "H -2.300 0.566 -1.032", "H 0.873 0.799 1.604", "H -2.795 -0.575 1.652", "H 1.272 1.970 -3.332", "H 1.395 -1.397 1.635", "H 2.462 -0.788 2.624"], "saddle 2": ["O -2.743 -0.660 0.193", "Ti -1.501 -1.591 -0.786", "O -0.739 -2.783 0.372", "O -2.241 -2.404 -2.202", "O -0.219 -0.427 -1.344", "Ti 1.076 0.801 -1.278", "O 0.653 2.175 -2.404", "O 0.224 2.032 0.240", "O 2.479 0.225 -2.292", "Br 3.236 3.043 0.693", "O 2.139 0.039 0.376", "O -1.303 0.787 2.021", "O 0.674 -1.140 2.177", "H -3.578 -0.324 -0.171", "H -0.477 -3.690 0.146", "H -2.088 -2.278 -3.153", "H -0.010 2.849 -2.186", "H -1.797 1.300 2.678", "H 3.089 -0.476 -2.012", "H 0.939 2.559 0.667", "H 2.677 0.757 0.784", "H 1.586 -0.393 1.113", "H -0.310 1.591 0.965", "H -1.971 0.334 1.451", "H -0.044 -0.480 2.307", "H 0.248 -1.846 1.644"]}, "notes_on_the_results": {"doubts": ["The highest point of the climb is held point 1, and no saddle, so the barrier is only a rough one."]}, "run_times": ["search by a learned potential (OrbMol-v2) plus a model of solvation (26 atoms): 583 s on 32 vCPUs (AMD EPYC).", "convergence of saddles, with the descents to their ends, by B3LYP-D4 in C-PCM water, in PySCF, 11 runs (26 atoms): 400 to 1,800 s each on 16 vCPUs (AMD EPYC, Intel Xeon).", "relaxation of the lowest candidates by B3LYP-D4 in C-PCM water, in PySCF, 11 runs (26 atoms): 189 to 1,098 s each on 16 vCPUs (AMD EPYC, Intel Xeon).", "search by a learned potential (OrbMol-v2) plus a model of solvation, 7 runs (11 to 26 atoms): 127 to 1,567 s each on 16 vCPUs (AMD EPYC, Intel Xeon).", "vibrations by B3LYP-D4 in C-PCM water, in PySCF, 9 runs (26 atoms): 784 to 1,384 s each on 32 vCPUs (AMD EPYC, Intel Xeon).", "def2-TZVPD single points in PySCF, in four functionals in SMD water, and in ωB97M-V also in C-PCM and a vacuum, 15 runs (26 atoms): 870 to 2,013 s each on 8 vCPUs (AMD EPYC, Intel Xeon).", "relaxation of the lowest candidates by B3LYP-D4 in C-PCM water, in PySCF (15 atoms): 377 s on 8 vCPUs (Intel Xeon).", "vibrations by B3LYP-D4 in C-PCM water, in PySCF (15 atoms): 313 s on 16 vCPUs (AMD EPYC).", "relaxation of the lowest candidates by B3LYP-D4 in C-PCM water, in PySCF, 4 runs (2 to 11 atoms): 16 to 163 s each on 4 vCPUs (AMD EPYC).", "vibrations by B3LYP-D4 in C-PCM water, in PySCF, 4 runs (2 to 11 atoms): 7 to 268 s each on 4 vCPUs (AMD EPYC, Intel Xeon).", "search by a learned potential (OrbMol-v2) plus a model of solvation, 3 runs (2 to 9 atoms): 18 to 205 s each on 4 vCPUs (AMD EPYC, Intel Xeon).", "def2-TZVPD single points in PySCF, in four functionals in SMD water, and in ωB97M-V also in C-PCM and a vacuum, 5 runs (2 to 15 atoms): 16 to 500 s each on 4 vCPUs (AMD EPYC, Intel Xeon)."]}